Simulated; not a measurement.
{"formula": "CuBr", "space_group": "P6_3/mmc", "property": "orbital make-up of the electronic states", "method": {"name": "r²SCAN, with Löwdin's projections of the states", "program": "our DFT code", "known_error": "In our tests on 61 crystals, our DFT code and VASP agreed within 0.05 eV on a centre and 1 point on a share nine times in ten, but another choice of orbitals often changes a share by 10 to 60% of itself, and typically moves a centre by 0.1 eV, or by 0.3 for an early metal's d and 0.7 for a metal's p."}, "notes": ["Our DFT code projects the states on free atoms' orbitals, made orthogonal by Löwdin's method, and our own script averages over energy, so counts and shares are approximate.", "A shell's centre is the mean energy of the middle 80% of its filled states, over all its element's atoms, and its marks are the means around their 10% and 90% points. Its count includes its share of the bonds, so a formally empty shell has one too.", "Energies are from the valence-band top, and states are counted down to −12 eV, or −17 for Br 4p. A shell may have gaps between its marks, so its centre is a mean and needn't be a level. Weight in a distant band can pull a mark far out, and the centre too.", "The shares of the highest filled and the lowest empty state are means over any states that are degenerate with them. Those within 0.3 eV can differ, since a flatter band nearby can outweigh that state.", "These states are calculated without spin–orbit coupling, which would split Br 4p.", "The remaining notes are on the crystal's structure and ground state.", "Another structure of this formula, one from Alexandria in space group I4/m, lies 85 meV per atom below the crystal.", "r²SCAN binds monovalent Cu in halides too weakly against divalent Cu and the metal, by 0.3 to 0.5 eV for each Cu atom in our tests against measurement. So it makes the real CuCl, CuBr and CuI unstable, and halides with less Cu too stable.", "r²SCAN puts Cu's and Ag's filled d levels too high, so such a compound's gap is typically 1 to 2 eV too narrow, and can close."], "caution": "Some of these results are doubtful; see the notes after them.", "values": {"filled_shells": {"Cu 3d": {"electrons_per_atom": 9.8, "centre_eV": -1.56, "lower_mark_eV": -3.1, "upper_mark_eV": -0.9}, "Br 4p": {"electrons_per_atom": 5.5, "centre_eV": -4.34, "lower_mark_eV": -5.9, "upper_mark_eV": -1.3}}, "shares_within_0.3_eV_of_the_valence_band_top_percent": {"Cu 3d": 68, "Br 4p": 29, "the rest": 3}, "shares_within_0.3_eV_of_the_conduction_band_bottom_percent": {"Cu 3d": 11, "Br 4p": 6, "the rest": 84}, "shares_of_the_highest_filled_state_percent": {"Cu 3d": 67, "Br 4p": 32, "the rest": 1}, "shares_of_the_lowest_empty_state_percent": {"Cu 3d": 11, "the rest": 89}}, "structure": {"cell": {"a": 4.109, "c": 6.091}, "sites": [["Cu", "2b", 0, 0, 0.25], ["Br", "2c", "1/3", "2/3", 0.25]], "relaxed_in": "r²SCAN", "starting_structure": "a calculated one from the Materials Project"}, "ground_state": {"method": "r²SCAN", "program": "our DFT code", "energy_above_hull_meV_per_atom": 91, "magnetic_order": "none"}, "notes_on_the_results": {"notes": ["The rest of the states lies in shells that aren't named, such as most elements' outer s, or in no orbital, as between the atoms. At the conduction-band bottom it is so large that the named shells are a poor description. Most metals' empty p shells aren't projected on, so their neighbours' counts and shares take in part of that weight.", "The remaining notes are on the crystal's structure and ground state.", "Another structure of this formula, a measured one (COD 9013929) in space group F-43m, lies 43 meV per atom below the crystal."]}, "run_times": {"this_property": ["Our DFT code, r²SCAN single point with density of states (4 atoms, 320 k-points, 2,304-point k-mesh for the density of states): 11 s on 4 vCPUs (AMD EPYC)."]}}